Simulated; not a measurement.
{"property": "migration barrier of a dopant or an impurity", "host": "CdTe", "host_structure": "zinc-blende", "guest": "Na", "defect": "interstitial Na", "charge": 1, "unpaired_electrons": 0, "choice_of_charge": "Only this charge was tried. It needn't be the stable one at a given Fermi level.", "definition": "The highest point of the lowest path that was found on which the guest can travel without end in at least one direction, counted from the defect's lowest form (a form is a relaxed local minimum), at a fixed charge and spin. As for diffusion in equilibrium, the path needn't pass through that form, though a guest that starts there has to get out of it first. The guest may take a host atom's site while that atom stays beside it (within 3.3 Å for the lowest form, unless the path has a lower one, and about 4.7 Å on the way, or 0.3 Å more in the larger cell). It leaves out the energy to form the defect, and any trapping at others.", "method": "Plane-wave PAW DFT in our DFT code, on the host's r²SCAN lattice, with the supercell fixed and all atoms free. Forms were relaxed from many starts and joined by climbing-image elastic bands, in r²SCAN at 420 eV, in 64 sites with 2×2×2 k-points. The search then went on from its low forms and hops in 128 sites with one mean-value k-point. In all it took 44 relaxations and 10 bands in r²SCAN. r²SCAN's barrier is from single points on the deciding structures, at 520 eV with 2×2×2 k-points. HSE06's adds to each of those the change from r²SCAN to HSE06 in the 64-site cell, where both relaxed the forms and the bands. HSE06 had no search of its own. The barrier has no spin polarisation. Single points at 420 eV, with the searches' k-points, then tested the lowest form and the highest saddle against r²SCAN's triplet and, if that lay under 2.5 eV above, against a start with opposite spins. Warnings about magnetism can come from those. A charged cell has a uniform background, and no correction, which would nearly cancel in a barrier. There is no zero-point, thermal, spin–orbit or added dispersion term.", "known_errors": "Against measured barriers of interstitials, r²SCAN missed 13 in covalent semiconductors, mostly silicon, by 0.11 eV on average (at worst 0.75 too low); 5 of H, Li and He in TiO₂, SnO₂ and In₂O₃ by 0.42 eV on average (at worst 1.15 too low); and 10 loosely measured ones, most in nitrides, by 0.43 eV on average (at worst 1.15 too low). HSE06 did about as well. None was of a halogen or in HfO₂, ZrO₂ or Al₂O₃, and a measured barrier can include trapping or be along a harder direction. The search can miss a lower form or path. A second one, with other random starts and twice the effort, moved 3 of 97 barriers by over 0.1 eV. VASP, on the same structures, came within 0.02 eV of 18 r²SCAN barriers of closed-shell defects in hosts with a gap, on average, and 0.11 at worst.", "migration_barrier_eV": {"r2SCAN": 0.59, "HSE06": 0.58}, "r2SCAN_barrier_is_for_travel": "in all three dimensions", "directions": {"about": "These are r²SCAN's as relaxed, and those by extent count from form A. Directions and planes are in the conventional cell, and stand for their equivalents, which together may span more dimensions than one path does. All but the lowest had a lighter search, and so are upper bounds.", "r2SCAN_barriers_by_extent_of_travel_eV": {"in all three dimensions": 0.6}}, "path": {"about": "Structures and energies here are r²SCAN's as relaxed, before the final single points, and energies count from form A. A letter stands for all of a form's copies by symmetry, and a hop may be taken either way. Up to five of the lowest forms are listed, with those on the path. Other atoms than those named may lie well off their sites.", "forms": {"A": {"r2SCAN_energy_eV": 0.0, "is": "Na between the sites. Nearest to the guest are 4 Cd at 3.06 to 3.07 Å and 6 Te at 3.25 Å."}, "B": {"r2SCAN_energy_eV": 0.11, "is": "Na between the sites. Nearest to the guest are 4 Te at 2.92 to 2.93 Å and 6 Cd at 3.37 Å."}}, "hops": [{"hop": 1, "between": ["A", "B"], "largest_moves": "Na by 2.9 Å", "r2SCAN_energies_along_it_eV": [0.0, 0.12, 0.42, 0.6, 0.43, 0.18, 0.11], "is_the_highest": true}], "a_sequence_of_hops_that_repeats": [1, 1], "at_the_highest_saddle": "Nearest to the guest are 3 Te at 2.84 Å and 3 Cd at 2.99 Å."}, "r2SCAN_as_relaxed_by_sites_in_the_supercell_eV": {"64": 0.6, "128": 0.59, "64, for the larger cell's form and saddle": 0.6}, "structures": {"about": "The cells are the host's r²SCAN ones. The atoms are those within 4.5 Å of the guest, in Å from it, as r²SCAN relaxed them. The saddle needn't lie beside the lowest form.", "space_group": "F-43m (216)", "conventional_cell_ang": [[6.557, 0.0, 0.0], [0.0, 6.557, 0.0], [0.0, 0.0, 6.557]], "supercell_ang": [[0.0, 13.115, 13.115], [13.115, 0.0, 13.115], [13.115, 13.115, 0.0]], "lowest_form": ["Na 0.00 0.00 0.00", "Cd -1.76 1.77 1.77", "Cd -1.77 -1.76 -1.78", "Cd 1.77 -1.77 1.77", "Cd 1.77 1.77 -1.77", "Te 3.25 0.00 0.00", "Te 0.00 -3.25 0.00", "Te 0.00 0.00 3.25", "Te -3.25 0.00 0.00", "Te 0.00 0.00 -3.25", "Te 0.00 3.25 0.00"], "highest_saddle": ["Na 0.00 0.00 0.00", "Te 2.50 -0.96 -0.96", "Te -0.96 2.50 -0.96", "Te -0.96 -0.96 2.50", "Cd -2.71 0.89 0.89", "Cd 0.89 -2.72 0.88", "Cd 0.89 0.88 -2.72", "Te 2.34 2.34 2.34", "Cd 0.74 0.74 4.07", "Cd 0.74 4.07 0.74", "Cd 4.07 0.74 0.74", "Cd -2.48 -2.48 -2.48", "Te -0.85 -0.84 -4.14", "Te -0.85 -4.14 -0.84", "Te -4.14 -0.84 -0.84"]}, "warnings_in_any_run_including_those_set_aside": {"cutoff_below_recommended": "The cutoff of 420 eV is below the recommended 500 eV.", "neb_end_point": "The last end point is at least 0.107 eV higher than another geometry on the same side of the energy maximum, so the barrier from this end point is underestimated.", "lost_moment": "An atom or the cell lost its initial magnetic moment."}, "run_times": ["a first look at one charge, with several r²SCAN relaxations side by side, in our DFT code (65 atoms): 1,287 s on 16 vCPUs (AMD EPYC).", "a stretch of the search, which is many r²SCAN relaxations and elastic bands, in our DFT code, 3 runs (65 to 129 atoms): 1,626 to 6,292 s each on 16 vCPUs (AMD EPYC).", "r²SCAN single point, in our DFT code, 2 runs (65 atoms): 104 to 126 s each on 16 vCPUs (AMD EPYC).", "r²SCAN single point, at the higher cutoff and on the finer mesh, in our DFT code, 3 runs (129 atoms): 406 to 514 s each on 16 vCPUs (AMD EPYC).", "relaxations in r²SCAN and then in HSE06, in our DFT code, 2 runs (65 atoms): 768 to 835 s each on 16 vCPUs (AMD EPYC).", "elastic bands in r²SCAN and then in HSE06, with their ends' relaxations, in our DFT code (65 atoms): 958 s on 32 vCPUs (AMD EPYC).", "HSE06 single point, in our DFT code (65 atoms): 733 s on 16 vCPUs (AMD EPYC).", "r²SCAN single points that test a closed shell against spin-polarised states, in our DFT code (129 atoms): 687 s on 16 vCPUs (AMD EPYC).", "r²SCAN and HSE06 single points that test a closed shell against spin-polarised states, in our DFT code, 2 runs (65 atoms): 4,021 to 4,179 s each on 16 vCPUs (AMD EPYC)."]}